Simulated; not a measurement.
{"formula": "YbWN3", "space_group": "C2/c", "property": "altermagnetism and spin splitting", "method": {"name": "r²SCAN", "program": "dft", "known_error": "Its classing of a given order agreed with a second analysis for all 137 antiferromagnets in our tests, so it is as sure as the calculated order and structure."}, "notes": ["These values belong to the calculated collinear order, which may well not be the real one, and another order would have others.", "The values leave out spin–orbit coupling.", "The remaining notes are on the crystal's structure and ground state.", "r²SCAN binds trivalent Yb too weakly, by about 0.6 eV for each Yb atom beyond its usual error, and divalent YbCl₂ by 0.4, in our tests against measurement. It also puts Yb's filled 4f levels too high, which narrows the gap of a compound of divalent Yb or closes it.", "Beside the open 4f shell of trivalent Ce, Eu or Yb, the gap in r²SCAN usually opens at the 4f levels, and was 4 to 8 times too narrow in our tests on five oxides.", "r²SCAN can choose the wrong magnetic order, or give one to a crystal that really has none."], "caution": "The crystal's structure or ground state is in some doubt; see the notes after the results.", "structure": {"cell": {"a": 11.008, "b": 9.525, "c": 6.195, "beta": 112.51}, "sites": [["Yb", "4e", 0, 0.0893, 0.25], ["Yb", "4e", 0, 0.7179, 0.25], ["W", "8f", 0.2078, 0.4108, 0.222], ["N", "8f", 0.1103, 0.1056, 0.6549], ["N", "8f", 0.1296, 0.243, 0.1621], ["N", "8f", 0.1427, 0.4837, 0.9187]], "relaxed_in": "r²SCAN", "starting_structure": "a guess, made by putting other elements into another crystal's structure, and relaxing or resizing it with learned potentials"}, "values": {"is_altermagnet": false, "largest_spin_moment_within_a_sphere_μB": 0.87}, "ground_state": {"method": "r²SCAN", "program": "dft", "energy_above_hull_meV_per_atom": 14, "magnetic_order": "antiferromagnetic"}, "notes_on_the_results": {"notes": ["In the calculated order, spins are opposed in half of the Yb1–Yb1 pairs at 3.53 Å and in none of the Yb1–Yb2 pairs at 3.54 Å. An element's sites are numbered as they come in the structure. The real crystal's pattern can be another.", "It isn't an altermagnet, since a translation takes one spin's atoms to the other's, which makes the two spins' bands the same at every k-point. None of the orders that were searched is one.", "The remaining notes are on the crystal's structure and ground state.", "The crystal lies 14 meV per atom above another structure of this formula, one built by analogy with a form of LuWN₃, in space group P2_1/m.", "The ground state's band edges weren't searched for again with spin–orbit coupling, so its gap with that may be too wide."]}}